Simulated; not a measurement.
{"formula": "LiZnP", "space_group": "F-43m", "property": "relaxed structure and ground state", "method": {"name": "optB88-vdW", "program": "VASP 6.6.1", "in_general": "The crystal is relaxed with density functional theory in VASP, a plane-wave PAW code, using optB88-vdW, a nonlocal van der Waals functional, with spin. DFT starts from a learned potential's guess (PET-MAD or PET-OMat) where that lies near the starting structure, and from the starting structure too where the guess goes far. A few collinear magnetic orders are tried wherever a moment survives, and the relaxation keeps the starting symmetry unless such an order lowers it. All this is at 0 K, for perfectly ordered crystals, without zero-point energy, spin–orbit coupling or a Hubbard U. VASP gives the energies, forces and stresses, and our own optimiser moves the atoms and the cell, with the stress corrected for the finite cutoff."}, "values": {"volume_Å3_per_atom": 15.82, "density_g_per_cm3": 3.61, "formation_energy_eV_per_atom": -0.612, "band_gap_eV": 1.41, "least_direct_gap_eV": 1.45, "magnetic_order": "none"}, "structure": {"cell": {"a": 5.747}, "sites": [["Li", "4a", 0, 0, 0], ["Zn", "4b", 0.5, 0.5, 0.5], ["P", "4c", 0.25, 0.25, 0.25]], "relaxed_in": "optB88-vdW", "starting_structure": "a measured one from the Crystallography Open Database", "before_relaxation": {"space_group": "F-43m", "cell": {"a": 5.779}, "sites": [["Li", "4a", 0, 0, 0], ["Zn", "4b", 0.5, 0.5, 0.5], ["P", "4c", 0.25, 0.25, 0.25]]}}, "measured": ["Measured at an unlisted temperature: a = 5.779 Å (Monatshefte für Chemie 80, 734, 1949; COD 1538772). The relaxed volume is 1.6% smaller."], "notes_on_the_results": {"notes": ["Relaxed LiZnP: space group F-43m, 3 atoms in the primitive cell, 15.82 Å³ per atom, 3.61 g/cm³", "Neighbours: Li has 4 P at 2.49 Å and 6 Zn at 2.87 Å [LiP₄ tetrahedron]. Zn has 4 P at 2.49 Å and 6 Li at 2.87 Å [ZnP₄ tetrahedron]. P has 4 Li at 2.49 Å and 4 Zn at 2.49 Å [PLi₄Zn₄ cube].", "Formation energy: −0.612 eV per atom, from bcc Li (space group Im-3m), hcp Zn (space group P6_3/mmc) and black P (space group Cmce; measured enthalpies start from red P or else from white P, which lies higher).", "Magnetism: no moments survive from a start with parallel spins.", "Band gap (optB88-vdW): 1.41 eV, indirect, from Γ to X. The least direct gap is 1.45 eV, at Γ."]}, "run_times": {"this_calculation": ["VASP, optB88-vdW single point, 2 runs (3 atoms): 7 s (5×5×5 k-mesh, spin-polarised, light settings) and 10 s (432 k-points) on 16 vCPUs.", "The learned potential PET-OMat, finite-difference Hessian to precondition DFT's relaxation (3 atoms): 10 s on 4 vCPUs (AMD EPYC).", "VASP, optB88-vdW relaxation (3 atoms, 5×5×5 k-mesh, 3 steps): 24 s on 16 vCPUs (Intel Xeon).", "VASP, optB88-vdW single point with band energies (3 atoms, 6×6×6 k-mesh, bands at 56 k-points): 16 s on 16 vCPUs (Intel Xeon).", "Together these used 16 vCPU-minutes."]}}